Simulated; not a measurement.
{"formula": "KNa3Zr2Se6", "space_group": "C2/m", "property": "electric field gradients and quadrupole couplings", "method": {"name": "r²SCAN+rVV10", "program": "dft", "known_error": "In our tests on 74 crystals, 83 quadrupole couplings of various elements lay typically 10% from the measured ones, and within 25% four times in five, though small ones can be far off."}, "notes": ["The gradients are for atoms at rest. Vzz is the tensor's principal value of largest size. A coupling is the size of eQVzz/h, for the isotope's tabulated quadrupole moment Q (Stone, IAEA, INDC(NDS)-0833, 2021). A site's number counts its element's sites in the structure's order.", "The remaining notes are on the crystal's structure and ground state.", "The gap in r²SCAN+rVV10 is typically 20 to 30% too narrow, by our tests."], "structure": {"cell": {"a": 7.088, "b": 12.332, "c": 7.242, "beta": 109.92}, "sites": [["K", "2a", 0, 0, 0], ["Na", "2d", 0, 0.5, 0.5], ["Na", "4h", 0, 0.1515, 0.5], ["Zr", "4g", 0, 0.33, 0], ["Se", "4i", 0.2988, 0, 0.772], ["Se", "8j", 0.2321, 0.3111, 0.7696]], "relaxed_in": "r²SCAN+rVV10", "starting_structure": "a calculated one, made by putting other elements into a structure from the Materials Project or the Crystallography Open Database and relaxing it with the learned potential PET-OMat"}, "values": {"sites": {"K": {"Vzz_1e21_V_per_m2": 0.97, "asymmetry": 0.03, "isotope": "39K", "quadrupole_coupling_size_MHz": 1.41, "highest_NQR_line_MHz": 0.704}, "Na1": {"Vzz_1e21_V_per_m2": -1.3, "asymmetry": 0.22, "Vzz_axis": "towards a neighbouring Se", "isotope": "23Na", "quadrupole_coupling_size_MHz": 3.28, "highest_NQR_line_MHz": 1.65}, "Na2": {"Vzz_1e21_V_per_m2": 0.76, "asymmetry": 0.34, "Vzz_axis": "towards a neighbouring Se", "isotope": "23Na", "quadrupole_coupling_size_MHz": 1.9, "highest_NQR_line_MHz": 0.969}, "Zr": {"Vzz_1e21_V_per_m2": -1.26, "asymmetry": 0.13, "isotope": "91Zr", "quadrupole_coupling_size_MHz": 5.34, "highest_NQR_line_MHz": 1.6}, "Se1": {"Vzz_1e21_V_per_m2": -4.99, "asymmetry": 0.0}, "Se2": {"Vzz_1e21_V_per_m2": -3.58, "asymmetry": 0.16}}}, "ground_state": {"method": "r²SCAN+rVV10", "program": "dft", "energy_above_hull_meV_per_atom": 26, "magnetic_order": "none"}, "run_times": {"this_property": ["r²SCAN+rVV10 single point with electric field gradients (12 atoms, 135 k-points): 12 s on 16 vCPUs (Intel Xeon)."]}}